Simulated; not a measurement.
{"formula": "Tl2SeO4", "space_group": "Pnma", "property": "relaxed structure and ground state", "method": {"name": "r²SCAN+rVV10", "program": "dft", "spin_orbit_shift_from": {"band gap": "r²SCAN+rVV10+SOC", "formation energy": "r²SCAN+rVV10+SOC"}, "in_general": "The crystal is relaxed with density functional theory in a plane-wave PAW code, using r²SCAN+rVV10, with spin. That is r²SCAN, a meta-GGA functional, with the nonlocal rVV10 term for dispersion forces. DFT starts from a learned potential's guess (PET-MAD or PET-OMat) where that lies near the starting structure, and from the starting structure too where the guess goes far. A few collinear magnetic orders are tried wherever a moment survives, and the relaxation keeps the starting symmetry unless such an order lowers it. All this is at 0 K, for perfectly ordered crystals, without zero-point energy, spin–orbit coupling or a Hubbard U.", "caveats": ["The edges weren't searched for, so the gap with spin–orbit coupling may be narrower."]}, "values": {"volume_Å3_per_atom": 18.09, "density_g_per_cm3": 7.23, "formation_energy_eV_per_atom": -0.933, "cohesive_energy_eV_per_atom": 3.62, "band_gap_eV": 3.68, "least_direct_gap_eV": 3.68, "formation_energy_with_spin_orbit_eV_per_atom": -0.877, "band_gap_with_spin_orbit_eV": 3.51, "magnetic_order": "none"}, "structure": {"cell": {"a": 7.884, "b": 5.899, "c": 10.892}, "sites": [["Tl", "4c", 0.0095, 0.25, 0.2149], ["Tl", "4c", 0.3322, 0.25, 0.9169], ["Se", "4c", 0.2881, 0.25, 0.5737], ["O", "4c", 0.2245, 0.25, 0.4285], ["O", "4c", 0.4965, 0.25, 0.5835], ["O", "8d", 0.2099, 0.0196, 0.6392]], "relaxed_in": "r²SCAN+rVV10", "starting_structure": "a measured one from the Crystallography Open Database", "before_relaxation": {"space_group": "Pnma", "cell": {"a": 7.938, "b": 6.084, "c": 10.965}, "sites": [["Tl", "4c", 0.0017, 0.25, 0.2162], ["Tl", "4c", 0.3283, 0.25, 0.9164], ["Se", "4c", 0.2915, 0.25, 0.5784], ["O", "4c", 0.218, 0.25, 0.4399], ["O", "4c", 0.495, 0.25, 0.5768], ["O", "8d", 0.2202, 0.032, 0.6448]]}}, "measured": ["Measured at 30 K: a = 7.938 Å, b = 6.084 Å and c = 10.965 Å (Journal of Solid State Chemistry 177, 1127, 2004; COD 1533173). The relaxed volume is 4.3% smaller. In the measured cell, the relaxed fractional coordinates put every atom within 0.14 Å of its measured place. One Se atom's 4 nearest O in the measured crystal lie at a mean of 1.62 Å, and in the relaxed one the same atoms lie at a mean of 1.65 Å. Either the calculation or the measurement may be at fault, since published coordinates are often much less sure than the cell."], "notes_on_the_results": {"notes": ["Relaxed Tl₂SeO₄: space group Pnma, 28 atoms in the primitive cell, 18.09 Å³ per atom, 7.23 g/cm³", "Neighbours: Tl1 has 9 O (6 at 2.74 to 2.88 and 3 at 3.25 to 3.28 Å). Tl2 has 5 O (1 at 2.65, 2 at 2.92 and 2 at 2.99 Å) [2 more O at 3.33 Å]. Se has 4 O (3 at 1.65 and 1 at 1.66 Å) [SeO₄ tetrahedron]. O1 has 1 Se at 1.66 Å and 4 Tl (1 at 2.74, 1 at 2.88 and 2 at 2.99 Å). O2 has 1 Se at 1.65 Å and 4 Tl (1 at 2.65, 1 at 3.25 and 2 at 3.28 Å). O3 has 1 Se at 1.65 Å and 3 Tl (1 at 2.84, 1 at 2.85 and 1 at 2.92 Å). The shortest Tl–Se distance is 3.54 Å and Tl–Tl 3.89 Å.", "DFT ends in this structure both from the starting structure and from a learned potential's guess.", "Formation energy: −0.933 eV per atom, from hcp Tl (space group P6_3/mmc), trigonal Se (space group P3_121) and O₂ molecules.", "Magnetism: no moments survive from a start with parallel spins.", "Band gap (r²SCAN+rVV10): 3.68 eV, direct, at a point near k = (0.36, 0, 0). Here k is in the reciprocal axes of the conventional cell.", "Band gap in r²SCAN+rVV10, with spin–orbit coupling: 3.51 eV, against 3.68 eV without it. The edges weren't searched for, so the gap with it may be narrower. With it the least direct gap is 3.52 eV.", "In r²SCAN+rVV10 the coupling raises the formation energy by 0.056 eV per atom, to −0.877."]}, "run_times": {"this_calculation": ["The learned potential PET-MAD, first guess at the structure, which DFT may not use (28 atoms): 12 s on 4 vCPUs (AMD EPYC).", "r²SCAN+rVV10 single point, 2 runs (28 atoms): 19 s (12 k-points) and 40 s (16 k-points, spin-polarised) on 4 vCPUs (Intel Xeon).", "r²SCAN+rVV10 single point (28 atoms, 24 k-points, spin-polarised): 15 s on 16 vCPUs (Intel Xeon).", "r²SCAN+rVV10 relaxation, 3 runs (28 atoms): from 14 s (12 k-points, 8 steps) to 31 s (16 k-points, 11 steps) on 16 vCPUs (Intel Xeon), summing to 64 s.", "r²SCAN+rVV10 single point with band energies, 2 runs (28 atoms, 24 k-points): 13 s (bands at 60 k-points) and 13 s (bands at 16 k-points) on 16 vCPUs.", "r²SCAN+rVV10+SOC single point with band energies (28 atoms, 12 k-points, bands at 15 k-points): 58 s on 16 vCPUs (Intel Xeon).", "Together these used 48 vCPU-minutes."]}}